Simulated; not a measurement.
{"formula": "ScCu2Si3", "space_group": "C2/m", "property": "electric field gradients and quadrupole couplings", "method": {"name": "r²SCAN", "program": "dft", "known_error": "In our tests on 74 crystals, 83 quadrupole couplings of various elements lay typically 10% from the measured ones, and within 25% four times in five, though small ones can be far off."}, "notes": ["The gradients are for atoms at rest. Vzz is the tensor's principal value of largest size. A coupling is the size of eQVzz/h, for the isotope's tabulated quadrupole moment Q (Stone, IAEA, INDC(NDS)-0833, 2021). A site's number counts its element's sites in the structure's order."], "caution": "Some of these results are doubtful; see the notes after them.", "structure": {"cell": {"a": 5.453, "b": 5.483, "c": 12.242, "beta": 102.82}, "sites": [["Sc", "4i", 0.151, 0, 0.7969], ["Cu", "4g", 0, 0.2496, 0], ["Cu", "4i", 0.4185, 0, 0.3007], ["Si", "4i", 0.3058, 0, 0.1124], ["Si", "8j", 0.1838, 0.2245, 0.403]], "relaxed_in": "r²SCAN", "starting_structure": "a calculated one from the Alexandria database"}, "values": {"sites": {"Sc": {"Vzz_1e21_V_per_m2": 1.09, "asymmetry": 0.38, "isotope": "45Sc", "quadrupole_coupling_size_MHz": 5.77, "highest_NQR_line_MHz": 1.22}, "Cu1": {"Vzz_1e21_V_per_m2": -0.8, "asymmetry": 0.1, "Vzz_axis": "at 54° to its shortest bond (to Si)", "isotope": "63Cu", "quadrupole_coupling_size_MHz": 4.27, "highest_NQR_line_MHz": 2.14}, "Cu2": {"Vzz_1e21_V_per_m2": -2.23, "asymmetry": 0.25, "Vzz_axis": "towards a neighbouring Si", "isotope": "63Cu", "quadrupole_coupling_size_MHz": 11.8, "highest_NQR_line_MHz": 5.98}, "Si1": {"Vzz_1e21_V_per_m2": -0.84, "asymmetry": 0.02}, "Si2": {"Vzz_1e21_V_per_m2": 2.66, "asymmetry": 0.96}}}, "ground_state": {"method": "r²SCAN", "program": "dft", "energy_above_hull_meV_per_atom": 89, "magnetic_order": "none"}, "notes_on_the_results": {"notes": ["By Löwdin's projections, Cu1's d orbitals hold 9.68 electrons, and dxy + dx²−y² − (dxz + dyz)/2 − dz² is +0.02, with z along the axis of Vzz; Cu2's d orbitals hold 9.64 electrons, and dxy + dx²−y² − (dxz + dyz)/2 − dz² is +0.01, with z along the axis of Vzz. These counts move charge from anions to cations, so they compare only between sites with like neighbours, and to about 0.03 electron. A positive imbalance makes Vzz more positive, but uneven p orbitals, which aren't counted, often outweigh it.", "At Sc, Si1 and Si2, a coarser mesh of k-points may change the gradient by up to a quarter, or by 0.04 × 10²¹ V/m² where it is small.", "Where the asymmetry is near 1, Vzz's sign and axis say little."]}, "run_times": {"this_property": ["r²SCAN single point with electric field gradients, 2 runs (12 atoms): 20 s (540 k-points) and 36 s (1,152 k-points) on 16 vCPUs (Intel Xeon).", "r²SCAN single point (12 atoms, 540 k-points): 10 s on 16 vCPUs (AMD EPYC).", "Together these used 18 vCPU-minutes."]}}